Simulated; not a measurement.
{"guest": "As", "face": "C54-TiSi₂(111)", "about": "As in place of Si, from the face inwards. That bears on whether it gathers at the face of a growing film of TiSi2, or is buried in it. The face was cut from the crystal with a = 4.81, b = 8.27, c = 8.54 Å, with Si outermost.", "method": "Plane-wave PAW DFT in VASP 6.6.1, with its usual datasets at 450 eV. rev-vdW-DF2 made the structures, from the proposals of the learned potential PET-MAD. RPBE, BEEF-vdW and r²SCAN+rVV10 are single points on those, with all lengths scaled to each one's own lattice. The face is an ideal one, in a small cell with no other defect, and energies are electronic unless they say otherwise. The slab is Ti18Si36, 10.6 Å thick with its lowest 15 atoms held, in a cell of 0.68 nm² by 24.4 Å. Its k-mesh is 3×2 shifted for structures and 5×4 shifted for energies, which are extrapolated from a Gaussian smearing of 0.2 eV, and have a dipole correction. The slab's runs have no spin, and each state was tested for a magnet from one start in rev-vdW-DF2. As the clean slab relaxed, an atom moved by 1.07 Å from the ideal cut. Against rev-vdW-DF2's, lengths are +0.7% in RPBE, -0.1% in BEEF-vdW, -0.4% in r²SCAN+rVV10. The guest is counted from AsH3 less 3/2 H2, in the gas, and the atom that it replaces from solid Si, which needn't be in equilibrium with this compound.", "search": "One Si atom was replaced in each of 4 of its planes. At each site, PET-MAD relaxed 32 starts up to 1.5 Å off the site, and DFT the lowest one or two that stayed within 2.4 Å of it and left the other atoms on theirs. Any structure in which whole planes of the film had slid was set aside, even if lower, since these values are for the unfaulted film. The guest may be lower between the atoms, on top of the face, or where a neighbour has filled the site, none of which is sought here, and nor is any barrier.", "known_errors": ["Our check against measurements, mostly quoted ones, had only lone atoms in pure metals, with no halogen and only two on a lattice site. It added the interstitials' zero-point energies. For the deepest H's energy against the enthalpy of solution in the bulk, in 14 cases (H), rev-vdW-DF2 was off by a mean 0.11 eV (24% of their mean size), and by 21% in the changes between them, which met our mark. The first figure is 42% in RPBE, 52% in BEEF-vdW and 23% in r²SCAN+rVV10. For the face's state against the deepest, beside the enthalpy of segregation, in 15 cases (C, S, Si and H), rev-vdW-DF2 was off by a mean 0.29 eV (23% of their mean size), and by 56% in the changes between them, which missed our mark. The first figure is 25% in RPBE, 25% in BEEF-vdW and 30% in r²SCAN+rVV10. Those on a lattice site were off by 0.70 eV (50%) and 0.75 eV (79%), against measurements that we had marked beforehand as weak.", "In random samples, the differences between a case's states and tops moved by a mean 0.01 eV (1% of their mean size) and at most 0.10 eV, in 174 cases, with two more k-points each way in rev-vdW-DF2. Lone atoms' formation energies then moved by a mean 0.01 eV (1% of their mean size) and at most 0.14 eV, in 171 cases. The Bader charges' grid wasn't tested.", "Our DFT code, a second code with its own datasets, differed on the energies between states and tops by a mean 0.02 eV (1% of their mean size) and at most 0.14 eV, in 122 cases, and in r²SCAN+rVV10 by a mean 0.02 eV (1% of their mean size) and at most 0.15 eV, in 122 cases. It didn't repeat the formation energies.", "On lattice sites, a larger slab moved those differences in rev-vdW-DF2 by a mean 0.11 eV (13% of their mean size) and at most 0.53 eV, in 18 cases, and the formation energies by a mean 0.09 eV (5% of their mean size) and at most 0.59 eV, in 20 cases.", "Between the atoms, a larger slab moved those differences in rev-vdW-DF2 by a mean 0.08 eV (4% of their mean size) and at most 0.37 eV, in 9 cases, and the formation energies by a mean 0.05 eV (4% of their mean size) and at most 0.20 eV, in 9 cases.", "With three times the starts, on the same potential, 1 of 119 states and 1 of 15 tops were new or over 0.05 eV lower."], "sites": [{"site_under_the_outermost_atoms_Å": 0.0, "the_guest_lies": "in the site", "formation_energy_eV": {"rev-vdW-DF2": -1.44, "RPBE": -0.98, "BEEF-vdW": -1.34, "r²SCAN+rVV10": -1.32, "range": "0.46 eV, 36% of their mean size", "signs": "agree"}, "energy_over_that_at_4.4_Å_eV": {"rev-vdW-DF2": -0.71, "RPBE": -0.81, "BEEF-vdW": -0.86, "r²SCAN+rVV10": -0.76, "range": "0.15 eV, 19% of their mean size", "signs": "agree"}, "in_rev-vdW-DF2": {"move_off_the_site_Å": 0.39, "height_over_the_clean_face's_outermost_atoms_Å": 0.2, "nearest_neighbours_Å": {"Si": [2.55, 2.67], "Ti": [2.57, 2.64, 2.81]}, "bader_charge_e": -0.7, "largest_move_of_a_film_atom_Å": 0.17, "it_and_its_neighbours_Å": "As 0.00 0.00 0.20; Si 0.34 0.46 -2.28; Ti 1.78 -1.46 -0.94; Ti -1.90 1.43 -0.94; Si 0.43 2.46 -0.74; Ti -1.28 -1.54 -1.78"}}, {"site_under_the_outermost_atoms_Å": 0.6, "the_guest_lies": "in the site", "formation_energy_eV": {"rev-vdW-DF2": -1.44, "RPBE": -0.93, "BEEF-vdW": -1.27, "r²SCAN+rVV10": -1.33, "range": "0.51 eV, 41% of their mean size", "signs": "agree"}, "energy_over_that_at_4.4_Å_eV": {"rev-vdW-DF2": -0.71, "RPBE": -0.76, "BEEF-vdW": -0.79, "r²SCAN+rVV10": -0.77, "range": "0.08 eV, 11% of their mean size", "signs": "agree"}, "in_rev-vdW-DF2": {"move_off_the_site_Å": 0.37, "height_over_the_clean_face's_outermost_atoms_Å": -0.28, "nearest_neighbours_Å": {"Ti": [2.48, 2.62, 2.7, 2.95], "Si": [2.5]}, "bader_charge_e": -0.88, "largest_move_of_a_film_atom_Å": 0.12, "it_and_its_neighbours_Å": "As 0.00 0.00 -0.28; Ti 1.62 1.75 -0.95; Si -0.10 -2.49 -0.05; Ti -2.23 -1.19 -0.97; Ti -1.49 1.68 -1.77; Ti 2.22 -1.26 -1.75"}}, {"site_under_the_outermost_atoms_Å": 3.1, "the_guest_lies": "in the site", "formation_energy_eV": {"rev-vdW-DF2": -0.71, "RPBE": -0.14, "BEEF-vdW": -0.45, "r²SCAN+rVV10": -0.52, "range": "0.57 eV, 125% of their mean size", "signs": "agree"}, "energy_over_that_at_4.4_Å_eV": {"rev-vdW-DF2": 0.02, "RPBE": 0.04, "BEEF-vdW": 0.03, "r²SCAN+rVV10": 0.05, "range": "0.03 eV, of values near zero", "signs": "too near zero to tell"}, "in_rev-vdW-DF2": {"move_off_the_site_Å": 0.02, "height_over_the_clean_face's_outermost_atoms_Å": -3.11, "nearest_neighbours_Å": {"Ti": [2.53, 2.56, 2.75, 2.78, 2.82], "Si": [2.58, 2.64, 2.75, 2.87, 2.9]}, "bader_charge_e": -0.83, "largest_move_of_a_film_atom_Å": 0.16, "it_and_its_neighbours_Å": "As 0.00 0.00 -3.11; Ti 0.88 1.04 -0.98; Ti -0.05 -2.02 -4.67; Si -2.33 -1.06 -3.39; Si 1.69 2.01 -3.42; Si -1.48 1.91 -4.41; Ti 0.79 0.89 -5.59; Ti -2.22 0.99 -1.76; Ti 1.51 -1.97 -1.76; Si -0.73 -0.83 -0.46; Si 2.34 -1.13 -4.41"}}, {"site_under_the_outermost_atoms_Å": 4.4, "the_guest_lies": "in the site", "formation_energy_eV": {"rev-vdW-DF2": -0.73, "RPBE": -0.17, "BEEF-vdW": -0.48, "r²SCAN+rVV10": -0.56, "range": "0.56 eV, 115% of their mean size", "signs": "agree"}, "in_rev-vdW-DF2": {"move_off_the_site_Å": 0.03, "height_over_the_clean_face's_outermost_atoms_Å": -4.37, "nearest_neighbours_Å": {"Ti": [2.54, 2.57, 2.72, 2.77, 2.84], "Si": [2.54, 2.59, 2.76, 2.89, 2.9]}, "bader_charge_e": -0.85, "largest_move_of_a_film_atom_Å": 0.12, "it_and_its_neighbours_Å": "As 0.00 0.00 -4.37; Ti -2.35 -0.92 -4.67; Si 0.81 1.18 -2.26; Ti 1.53 2.04 -4.68; Si -0.08 -2.00 -6.01; Ti 2.23 -0.97 -5.59; Si 1.50 -1.92 -3.06; Ti -1.50 1.98 -5.59; Ti -0.76 -0.86 -1.77; Si 0.76 1.06 -6.95; Si -2.34 1.13 -3.08"}}], "run_times": ["rev-vdW-DF2 single points on a crystal at several volumes in VASP, 2 runs (2 to 6 atoms): 395 to 784 s each on 16 vCPUs (AMD EPYC).", "RPBE single points on a crystal at several volumes in VASP, 2 runs (2 to 6 atoms): 23 to 281 s each on 16 vCPUs (AMD EPYC).", "BEEF-vdW single points on a crystal at several volumes in VASP, 2 runs (2 to 6 atoms): 395 to 917 s each on 16 vCPUs (AMD EPYC).", "r²SCAN+rVV10 single points on a crystal at several volumes in VASP, 2 runs (2 to 6 atoms): 367 to 1,004 s each on 16 vCPUs (AMD EPYC).", "a search with the learned potential PET-MAD, 5 runs (54 atoms): 41 to 72 s each on 16 vCPUs (AMD EPYC).", "rev-vdW-DF2 relaxation of a slab in VASP, with the learned potential PET-MAD choosing the steps, 6 runs (54 atoms): 278 to 732 s each on 16 vCPUs (AMD EPYC, Intel Xeon).", "rev-vdW-DF2 single point on a slab in VASP, with Bader's charges by critic2, 5 runs (54 atoms): 620 to 917 s each on 16 vCPUs (AMD EPYC, Intel Xeon).", "RPBE, BEEF-vdW and r²SCAN+rVV10 single points on a slab in VASP, 5 runs (54 atoms): 1,650 to 3,659 s each on 16 vCPUs (AMD EPYC, Intel Xeon).", "rev-vdW-DF2 test for spin in VASP, 5 runs (54 atoms): 785 to 1,117 s each on 16 vCPUs (AMD EPYC).", "rev-vdW-DF2 relaxation of a molecule, and its single points in four functionals, in VASP, 2 runs (2 to 4 atoms): 132 to 254 s each on 16 vCPUs (AMD EPYC)."]}